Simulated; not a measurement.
{"formula": "Al(SO4)F", "space_group": "C2/c", "property": "infrared spectrum", "method": {"name": "r²SCAN, from the harmonic vibrations at Γ and the Born charges", "program": "dft", "known_error": "In our tests of r²SCAN on 200 measured infrared and Raman lines of 41 crystals, half of the frequencies were within 1.6% and nine in ten within 7%, soft ones worst, but no intensity was compared with a measurement."}, "notes": ["By symmetry, the optical modes are 8Ag + 10Bg, seen in Raman spectra alone; and 10Au + 11Bu, seen in infrared spectra alone.", "Only a few kinds of bond are examined in naming a mode's motion, so it may also stretch others.", "The lines are at their harmonic, transverse frequencies. Stability away from Γ wasn't calculated. Intensities are areas, averaged over directions and for a mole of the formula as it's written. A relative one has the largest as 100, and is null where symmetry forbids the line. Brackets give the direction of the field that is absorbed. Only the main shares of the kinetic energy are given.", "The remaining notes are on the crystal's structure and ground state.", "The gap in r²SCAN is typically 20 to 30% too narrow, by our tests."], "values": {"infrared_active_lines": 21, "strongest_line_cm-1": 1179, "its_intensity_km_per_mol": 1004, "total_intensity_km_per_mol": 4631, "highest_polar_longitudinal_frequency_cm-1": 1305, "lines": [{"frequency_cm-1": 47, "symmetry": "Bg", "relative_intensity": null, "raman_active": true, "kinetic_energy": "O 86%", "motion": "turns SO₄ groups"}, {"frequency_cm-1": 140, "symmetry": "Ag", "relative_intensity": null, "raman_active": true, "kinetic_energy": "O 85%"}, {"frequency_cm-1": 145, "symmetry": "Bg", "relative_intensity": null, "raman_active": true, "kinetic_energy": "O 62%, F 19%, S 19%", "motion": "shifts SO₄ groups"}, {"frequency_cm-1": 161, "symmetry": "Bu (⊥ b)", "relative_intensity": 0, "raman_active": false, "kinetic_energy": "O 84%", "motion": "turns SO₄ groups"}, {"frequency_cm-1": 163, "symmetry": "Au (∥ b)", "relative_intensity": 0, "raman_active": false, "kinetic_energy": "O 85%", "motion": "turns SO₄ groups"}, {"frequency_cm-1": 277, "symmetry": "Bg", "relative_intensity": null, "raman_active": true, "kinetic_energy": "O 68%, F 27%", "motion": "turns SO₄ groups"}, {"frequency_cm-1": 284, "symmetry": "Bu (⊥ b)", "relative_intensity": 4, "raman_active": false, "kinetic_energy": "Al 48%, O 23%, F 20%"}, {"frequency_cm-1": 291, "symmetry": "Bu (⊥ b)", "relative_intensity": 3, "raman_active": false, "kinetic_energy": "F 73%, O 16%"}, {"frequency_cm-1": 296, "symmetry": "Bg", "relative_intensity": null, "raman_active": true, "kinetic_energy": "O 69%, S 24%", "motion": "shifts SO₄ groups"}, {"frequency_cm-1": 296, "symmetry": "Ag", "relative_intensity": null, "raman_active": true, "kinetic_energy": "O 79%, S 19%"}, {"frequency_cm-1": 301, "symmetry": "Au (∥ b)", "relative_intensity": 0, "raman_active": false, "kinetic_energy": "F 60%, O 25%"}, {"frequency_cm-1": 304, "symmetry": "Bu (⊥ b)", "relative_intensity": 7, "raman_active": false, "kinetic_energy": "O 67%, Al 29%", "motion": "turns SO₄ groups"}, {"frequency_cm-1": 318, "symmetry": "Bg", "relative_intensity": null, "raman_active": true, "kinetic_energy": "O 46%, F 45%"}, {"frequency_cm-1": 324, "symmetry": "Ag", "relative_intensity": null, "raman_active": true, "kinetic_energy": "F 89%"}, {"frequency_cm-1": 357, "symmetry": "Au (∥ b)", "relative_intensity": 31, "raman_active": false, "kinetic_energy": "Al 74%, O 23%"}, {"frequency_cm-1": 375, "symmetry": "Bu (⊥ b)", "relative_intensity": 47, "raman_active": false, "kinetic_energy": "Al 64%, O 29%", "motion": "stretches Al–O"}, {"frequency_cm-1": 408, "symmetry": "Bu (⊥ b)", "relative_intensity": 39, "raman_active": false, "kinetic_energy": "Al 52%, O 46%", "motion": "stretches Al–O"}, {"frequency_cm-1": 442, "symmetry": "Ag", "relative_intensity": null, "raman_active": true, "kinetic_energy": "O 97%", "motion": "bends SO₄ groups"}, {"frequency_cm-1": 442, "symmetry": "Au (∥ b)", "relative_intensity": 0, "raman_active": false, "kinetic_energy": "O 90%", "motion": "bends SO₄ groups"}, {"frequency_cm-1": 453, "symmetry": "Au (∥ b)", "relative_intensity": 21, "raman_active": false, "kinetic_energy": "Al 66%, O 25%"}, {"frequency_cm-1": 518, "symmetry": "Ag", "relative_intensity": null, "raman_active": true, "kinetic_energy": "O 95%", "motion": "bends SO₄ groups"}, {"frequency_cm-1": 541, "symmetry": "Bg", "relative_intensity": null, "raman_active": true, "kinetic_energy": "F 92%", "motion": "stretches Al–F"}, {"frequency_cm-1": 566, "symmetry": "Au (∥ b)", "relative_intensity": 16, "raman_active": false, "kinetic_energy": "O 81%, Al 19%", "motion": "bends SO₄ groups"}, {"frequency_cm-1": 597, "symmetry": "Au (∥ b)", "relative_intensity": 0, "raman_active": false, "kinetic_energy": "Al 74%, O 15%", "motion": "stretches Al–F"}, {"frequency_cm-1": 616, "symmetry": "Bu (⊥ b)", "relative_intensity": 3, "raman_active": false, "kinetic_energy": "O 58%, S 31%", "motion": "bends SO₄ groups"}, {"frequency_cm-1": 626, "symmetry": "Bg", "relative_intensity": null, "raman_active": true, "kinetic_energy": "O 73%, S 26%", "motion": "bends SO₄ groups"}, {"frequency_cm-1": 633, "symmetry": "Bu (⊥ b)", "relative_intensity": 35, "raman_active": false, "kinetic_energy": "F 68%, Al 30%", "motion": "stretches Al–F"}, {"frequency_cm-1": 637, "symmetry": "Ag", "relative_intensity": null, "raman_active": true, "kinetic_energy": "O 76%, S 23%", "motion": "bends SO₄ groups"}, {"frequency_cm-1": 661, "symmetry": "Au (∥ b)", "relative_intensity": 0, "raman_active": false, "kinetic_energy": "O 58%, Al 22%, S 20%", "motion": "bends SO₄ groups"}, {"frequency_cm-1": 674, "symmetry": "Bg", "relative_intensity": null, "raman_active": true, "kinetic_energy": "O 73%, S 23%", "motion": "bends SO₄ groups"}, {"frequency_cm-1": 700, "symmetry": "Bu (⊥ b)", "relative_intensity": 3, "raman_active": false, "kinetic_energy": "O 67%, S 19%", "motion": "bends SO₄ groups"}, {"frequency_cm-1": 1082, "symmetry": "Ag", "relative_intensity": null, "raman_active": true, "kinetic_energy": "O 93%", "motion": "stretches S–O"}, {"frequency_cm-1": 1083, "symmetry": "Au (∥ b)", "relative_intensity": 11, "raman_active": false, "kinetic_energy": "O 94%", "motion": "stretches S–O symmetrically"}, {"frequency_cm-1": 1120, "symmetry": "Bg", "relative_intensity": null, "raman_active": true, "kinetic_energy": "O 58%, S 42%", "motion": "stretches S–O antisymmetrically"}, {"frequency_cm-1": 1130, "symmetry": "Ag", "relative_intensity": null, "raman_active": true, "kinetic_energy": "O 64%, S 36%", "motion": "stretches S–O antisymmetrically"}, {"frequency_cm-1": 1145, "symmetry": "Bu (⊥ b)", "relative_intensity": 63, "raman_active": false, "kinetic_energy": "O 59%, S 40%", "motion": "stretches S–O antisymmetrically"}, {"frequency_cm-1": 1175, "symmetry": "Au (∥ b)", "relative_intensity": 76, "raman_active": false, "kinetic_energy": "O 59%, S 40%", "motion": "stretches S–O antisymmetrically"}, {"frequency_cm-1": 1179, "symmetry": "Bu (⊥ b)", "relative_intensity": 100, "raman_active": false, "kinetic_energy": "O 58%, S 41%", "motion": "stretches S–O antisymmetrically"}, {"frequency_cm-1": 1235, "symmetry": "Bg", "relative_intensity": null, "raman_active": true, "kinetic_energy": "O 59%, S 40%", "motion": "stretches S–O antisymmetrically"}]}, "structure": {"cell": {"a": 6.549, "b": 7.651, "c": 6.81, "beta": 116.28}, "sites": [["Al", "4a", 0, 0, 0], ["S", "4e", 0, 0.3356, 0.25], ["O", "8f", 0.0803, 0.2257, 0.1201], ["O", "8f", 0.187, 0.448, 0.3962], ["F", "4e", 0, 0.9234, 0.25]], "relaxed_in": "r²SCAN", "starting_structure": "a calculated one from the Open Quantum Materials Database"}, "ground_state": {"method": "r²SCAN", "program": "dft", "energy_above_hull_meV_per_atom": 0, "magnetic_order": "none"}, "notes_on_the_results": {"notes": ["The Born charges, as means over directions and each element's atoms, are 3.31 for Al, 3.63 for S, −1.46 for O and −1.10 for F. A line's dipole needn't follow from the mean Born charges, since their principal values run from 2.53 to 3.98 for Al, from −2.68 to −0.87 for O and from −1.57 to −0.85 for F.", "The remaining notes are on the crystal's structure and ground state.", "The crystal's relaxation began in space group P-1 with 14 atoms in the primitive cell, and ended within 0.03 Å of the higher symmetry of space group C2/c."]}, "run_times": {"this_property": ["r²SCAN DFPT Γ-point phonons, permittivity and Born charges with their ground state (14 atoms, 72 k-points, further k-points of its own for the field's response): 24 s on 16 vCPUs (AMD EPYC)."]}}